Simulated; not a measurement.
{"material": "amorphous Al₄₉Si₃₂P₁₉ oxide", "nominal_atomic_percent": {"Al": 17.19, "O": 64.91, "P": 6.67, "Si": 11.23}, "how_its_cells_were_made": "The learned potential PET-MAD-S 1.6 cooled 6 melts of about 101 atoms (starting temperature 3800 to 4300 K) at 84 to 95 K/ps, with its pressure corrected to DFT's, to 45% of their starting temperature, and then to 300 K in a few ps. VASP, in r²SCAN+rVV10 without spin, then relaxed each glass's atoms and volume at 0 K. Springs kept the hot anions from pairing. So fast a quench leaves more disorder than a real glass has, and the composition may really crystallise or unmix.", "cell": "Number 2 of 6. One cell's values scatter about the glass's.", "atoms_in_the_cell": {"Al": 17, "O": 65, "P": 7, "Si": 11}, "structure": {"method": "A learned potential's quench, last relaxed in r²SCAN+rVV10 by our DFT code.", "cubic_cell_side_angstrom": 10.898, "positions_angstrom": {"Al": [[3.36, 9.37, 3.85], [10.39, 0.48, 7.61], [7.1, 6.92, 1.42], [1.47, 0.26, 0.29], [8.12, 9.52, 3.06], [5.6, 1.39, 5.82], [2.5, 4.29, 4.28], [7.71, 9.84, 5.83], [10.41, 2.98, 1.52], [7.83, 10.4, 8.74], [1.8, 10.06, 6.8], [3.6, 8.11, 6.24], [3.4, 1.69, 8.45], [10.04, 0.66, 5.08], [5.85, 9.75, 1.45], [3.43, 2.53, 0.26], [1.79, 7.59, 8.89]], "O": [[0.27, 6.86, 1.94], [6.02, 6.63, 2.73], [2.56, 0.42, 3.32], [4.67, 8.46, 0.92], [10.45, 3.97, 2.96], [5.96, 6.28, 5.24], [6.64, 2.12, 0.62], [4.67, 10.29, 2.84], [7.54, 8.3, 6.76], [1.95, 5.88, 9.1], [0.76, 3.5, 8.18], [2.12, 2.87, 3.26], [3.52, 3.71, 8.52], [8.84, 10.34, 4.54], [7.05, 0.99, 9.16], [2.04, 8.43, 3.25], [0.25, 10.54, 6.11], [1.98, 1.73, 10.1], [9.61, 8.54, 2.83], [2.68, 9.98, 0.78], [6.73, 2.76, 5.58], [6.28, 10.77, 6.03], [4.25, 4.49, 4.52], [7.26, 0.1, 2.29], [9.06, 9.5, 9.67], [4.54, 1.84, 9.9], [10.41, 4.43, 5.73], [3.52, 6.3, 6.05], [4.47, 8.09, 4.42], [3.02, 9.69, 5.53], [6.59, 9.15, 8.88], [0.37, 10.06, 8.53], [0.22, 7.96, 9.71], [3.04, 4.18, 0.1], [4.89, 2.11, 7.34], [0.04, 3.44, 10.84], [9.89, 6.34, 4.02], [6.79, 5.98, 0.02], [2.51, 0.53, 7.65], [9.1, 1.9, 1.56], [10.35, 1.44, 9.13], [4.62, 1.58, 4.39], [8.75, 6.38, 1.81], [5.27, 4.69, 6.79], [2.14, 5.71, 3.32], [5.57, 10.69, 0.08], [7.24, 8.68, 1.6], [6.19, 4.09, 9.03], [2.52, 7.33, 1.02], [3.06, 8.44, 9.81], [7.06, 8.63, 4.25], [8.91, 2.01, 4.58], [0.1, 10.14, 0.11], [4.02, 1.79, 1.69], [6.69, 6.66, 8.38], [1.88, 3.61, 5.78], [5.03, 8.15, 7.25], [7.01, 2.63, 3.08], [8.2, 4.38, 4.36], [1.04, 1.49, 1.59], [2.13, 8.32, 7.33], [0.27, 1.19, 3.85], [10.59, 1.93, 6.47], [8.73, 10.73, 7.25], [4.48, 5.92, 9.58]], "P": [[3.26, 8.57, 0.4], [9.82, 7.07, 2.63], [10.57, 9.38, 9.73], [6.44, 8.09, 7.8], [4.7, 5.46, 5.59], [7.72, 2.9, 4.44], [1.48, 1.52, 3.1]], "Si": [[1.82, 7.04, 2.5], [5.09, 3.62, 7.94], [5.93, 7.47, 4.07], [0.48, 3.36, 6.54], [6.02, 1.16, 10.36], [4.17, 0.95, 3.03], [3.15, 5.0, 9.62], [9.82, 4.71, 4.25], [0.41, 2.63, 9.52], [7.57, 1.65, 1.86], [6.08, 5.68, 9.55]]}}, "density": {"method": "The volume that VASP's r²SCAN+rVV10 gave after the learned potential's quench.", "known_error": "It was 4% from the measured density (root mean square) in 45 oxide glasses and dense films.", "g_per_cm3": 2.6}, "thermal_conductivity": {"method": "Calculated by the harmonic theory of Allen and Feldman, in r²SCAN+rVV10 without spin, by our plane-wave PAW DFT code. That relaxed the cell's atoms again at its volume, to 0.003 eV/Å, and found its force constants by perturbation theory, at 500 eV and Γ. They were interpolated to 4×4×4 wavevectors, with the long-ranged forces of the Born charges. A mode's diffusivity sums its couplings to the others by the heat flux, and we gave that sum's delta function a Gaussian's standard deviation of 1.5 meV, which is four spacings of the lower half of the modes. The modes have Bose–Einstein statistics, and the structure is frozen at every temperature. Anharmonicity, the long free paths of sound waves, any electrons' heat and a film's interfaces are left out.", "known_error": "It usually reads low, and it failed its check on films. For about 55 bulk oxide glasses at room temperature, it gave a median 0.8 of the measured value, and 0.65 to 1.1 for eight in ten. About a quarter of those were measured as diffusivities, which we multiplied by our own heat capacities. For 19 oxide and nitride films the median was 0.8 too, but that range was 0.5 to 1.6, and it predicted the changes between one laboratory's films no better than assuming none. In–Zn and In–Ga–Zn oxides read 0.45 to 0.75, and no oxide of Hf or Zr could be checked. Other temperatures are nearly unchecked, and the cold values can be much lower still, as Si₃N₄'s was at 100 K.", "at_300_k_w_per_m_k": 0.937, "along_x_y_and_z_at_300_k_w_per_m_k": [0.966, 0.857, 0.988], "by_temperature_w_per_m_k": {"100 K": 0.436, "150 K": 0.625, "200 K": 0.762, "250 K": 0.862, "300 K": 0.937, "400 K": 1.04, "500 K": 1.1, "600 K": 1.14}}, "dielectric_response": {"method": "Perturbation theory in r²SCAN+rVV10 by our DFT code, on a shifted 2×2×2 mesh, with the ions' part from the harmonic modes at Γ. One soft mode can dominate that part in a cell.", "known_error": "These weren't themselves checked against measurements. In 356 oxide cells both constants were a median 2% above those of a method in VASP, whose static constant erred by about 25% against measured oxides. That one was 1.6 to 1.8 times too high for five of nine films with much La or Zr, and only 0.4 to 0.6 of the four highest measured constants, those of Nb₂O₅, SrTa₂O₆, LaLuO₃ and a bismuth borate.", "electronic_dielectric_constant": 2.38, "static_dielectric_constant": 5.37, "mean_born_charges_e": {"Al": 2.79, "O": -1.64, "P": 3.45, "Si": 3.16}}, "run_times": ["r²SCAN+rVV10 relaxation, perturbation theory with a field and Allen–Feldman sums in our DFT code (100 atoms): 327 s on 16 vCPUs (AMD EPYC)."]}